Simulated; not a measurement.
{"formula": "Cd2SeS", "space_group": "P-4m2", "property": "point defect", "of": {"defect": "Se on Cd's site"}, "method": {"name": "HSE06 supercell at one k-point, with the atoms held where r²SCAN+rVV10 left them after a search in PBEsol, and corrected for its size", "program": "VASP 6.6.1, with our DFT code for the band gap and the permittivities, and pydefect 0.10.1 for the correction"}, "notes": ["Charges from +4 to 0 were calculated, in a supercell of 48 atoms whose images lie 11.2 Å apart. There, at one mean-value k-point, away from Γ, VASP relaxed 19 defect structures with PBEsol, and then, with r²SCAN+rVV10, the best at each charge that the defect held. A relaxation stops, often at its first step in the second functional, once it is predicted to gain under 4 meV more in the first or 8 meV in the second, and that gain is counted. One that runs out of steps may have up to 50 meV left. The size correction (after Kumagai and Oba) uses a static permittivity of 9.4.", "Only the nearest neighbours are listed, so longer bonds may be left out.", "The remaining notes are on the crystal's structure and ground state.", "The gap in r²SCAN+rVV10 is typically 20 to 30% too narrow, by our tests."], "caution": "Some of these results are doubtful; see the notes after them.", "values": {"host_band_gap_eV": 1.76, "stable_charges": [2, 1, 0], "further_charges_may_be_stable": true, "transition_levels": [{"charges": "+2/+1", "above_valence_band_eV": 0.21, "below_conduction_band_eV": 1.55}, {"charges": "+1/0", "above_valence_band_eV": 0.48, "below_conduction_band_eV": 1.27}]}, "structure": {"cell": {"a": 4.226, "c": 5.973}, "sites": [["Cd", "2g", 0, 0.5, 0.2621], ["Se", "1a", 0, 0, 0], ["S", "1c", 0.5, 0.5, 0.5]], "relaxed_in": "r²SCAN+rVV10", "starting_structure": "a calculated one from the Open Quantum Materials Database"}, "ground_state": {"method": "r²SCAN+rVV10", "program": "our DFT code", "energy_above_hull_meV_per_atom": 7, "magnetic_order": "none"}, "notes_on_the_results": {"notes": ["VASP then ran HSE06 on three of the defect's structures and on the perfect cell, with the atoms held. Those are the states that were stable in r²SCAN or might become so, and the hybrid hasn't tested any other charge. The valence-band top is the perfect cell's highest level, moved by r²SCAN's step from its k-point to the true top, and the gap of 1.8 eV is HSE06's by our DFT code.", "As the Fermi level rises through the gap, the defect's charge goes from +2 to +1, then 0. (+2/+1) lies 0.21 eV above the valence-band top and 1.55 eV below the conduction-band bottom. (+1/0) lies 0.48 eV above the valence-band top and 1.27 eV below the conduction-band bottom. No negative state was found to be stable in the gap.", "Counting from the valence-band top, the study from r²SCAN+rVV10's energies, in the same gap, has (+2/+1) at 0.17 eV; (+1/0) at 0.51 eV.", "At a charge of +2, it has 2 S at 2.50 Å and 2 Se at 2.53 Å, where Cd had 2 S at 2.55 Å and 2 Se at 2.63 Å. At a charge of +1, with one unpaired electron and 71% of the atoms' spin on one Se and one S, it has 1 S at 2.42 Å and 2 Se at 2.56 Å, where Cd had 2 S at 2.55 Å and 2 Se at 2.63 Å (of which 1 S is now 3.08 Å away), and lies 0.5 Å off the site. At a charge of 0, it has 1 S at 2.48 Å and 2 Se at 2.56 Å, where Cd had 2 S at 2.55 Å and 2 Se at 2.63 Å (of which 1 S is now 3.49 Å away), and lies 1.0 Å off the site.", "No run was made at a negative charge, since the search stops where PBEsol shows no level of the defect's own for more electrons, so such a state isn't ruled out. That near the valence-band top, and at so high a charge, (+2/+1) may not lie in the gap at all, given the error of the correction for the cell's size."], "on_the_method": {"known_error": "This sort of defect wasn't checked systematically, but donors' levels deeper than 0.1 eV were 0.3 eV from measured ones on average, and anion vacancies' 0.5 eV."}}, "run_times": {"this_property": ["Our DFT code, r²SCAN single point, 2 runs (4 atoms): 4 s (96 k-points) and 8 s (392 k-points) on 4 vCPUs (AMD EPYC).", "Our DFT code, r²SCAN single point with band energies, 2 runs (4 atoms, 96 k-points): 6 s (bands at 3 k-points) and 7 s (bands at 78 k-points) on 4 vCPUs (AMD EPYC).", "Our DFT code, HSE06 single point with band energies (4 atoms, 245 k-points, bands at 1 k-point): 75 s on 16 vCPUs (Intel Xeon).", "Our DFT code, r²SCAN single point with band energies (4 atoms, 245 k-points, bands at 4 k-points): 10 s on 4 vCPUs (Intel Xeon).", "Our DFT code, r²SCAN DFPT Γ-point phonons, permittivity and Born charges with their ground state (4 atoms, 216 k-points, 1,000-point k-mesh for the density and further k-points of its own for the field's response): 3.3 min on 4 vCPUs (Intel Xeon).", "pydefect, finite-size charge corrections, 18 runs: 2 to 3 s each on 4 vCPUs, summing to 39 s.", "Its runs, timed or not, include those on the perfect crystal, and the semilocal search for the defect's structures."]}}